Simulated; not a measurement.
{"formula": "MgV5O10", "space_group": "P1", "property": "dielectric response", "method": {"name": "r²SCAN+U (U = 1 eV on V) finite displacements for the vibrations and the Born charges, by forces and Berry phases, and HSE06 perturbation theory for the electronic permittivity, at 0 K, in its magnetic order", "program": "dft", "known_error": "In our tests of this method on magnetic insulators in which HSE06 gave a value, most of them with a U, the electronic permittivity was typically 5% from the measured one (12 crystals, whose mean errors reached 10%), and the static one typically 7% (15, many measured at room temperature, whose mean errors reached 21%)."}, "notes": ["Perturbation theory here doesn't take r²SCAN with spin, so the electronic permittivity is HSE06's, on the same structure.", "The indices and the reflectance, at normal incidence, hold well below the gap and above the vibrations, and the polarisability is by Clausius and Mossotti's relation. A single permittivity is a mean over directions, and the single index and the reflectance follow from the mean electronic permittivity. The principal indices are listed lowest first, and the birefringence is their spread.", "Tensors have x along a and y in the plane of a and b, and a Born tensor is that of the atom at its site's listed position, with a row for each direction of the field. An element's sites are numbered in the structure's order.", "The listed frequencies are harmonic, at Γ and transverse, with each degenerate set given once. Stability away from Γ wasn't calculated.", "The static permittivity is for a cell that keeps its shape, so it leaves out any part from a piezoelectric strain.", "The remaining notes are on the crystal's structure and ground state.", "In our tests on oxides, the gap in r²SCAN with a U missed measured ones by 0.5 eV on average, and was about as often too wide as too narrow.", "r²SCAN+U can choose the wrong magnetic order, or give one to a crystal that really has none."], "caution": "Some of these results are doubtful; see the notes after them.", "structure": {"cell": {"a": 5.267, "b": 5.523, "c": 7.22, "alpha": 78.64, "beta": 69.79, "gamma": 62.59}, "sites": [["Mg", "1a", 0, 0, 0], ["V", "1a", 0.1408, 0.5162, 0.8215], ["V", "1a", 0.4001, 0.0612, 0.2261], ["V", "1a", 0.5473, 0.557, 0.0556], ["V", "1a", 0.7141, 0.5426, 0.6037], ["V", "1a", 0.832, 0.0342, 0.4527], ["O", "1a", 0.0336, 0.2451, 0.4356], ["O", "1a", 0.2005, 0.8476, 0.2256], ["O", "1a", 0.3011, 0.2998, 0.0416], ["O", "1a", 0.3668, 0.7194, 0.8391], ["O", "1a", 0.5135, 0.3274, 0.625], ["O", "1a", 0.6008, 0.816, 0.4351], ["O", "1a", 0.6705, 0.2284, 0.2254], ["O", "1a", 0.7626, 0.771, 0.0335], ["O", "1a", 0.9016, 0.3361, 0.8277], ["O", "1a", 0.9427, 0.7607, 0.6206]], "relaxed_in": "r²SCAN+U (U = 1 eV on V)", "starting_structure": "a calculated one from the Materials Project"}, "values": {"static_permittivity": 17.5, "electronic_permittivity": 5.52, "ionic_permittivity": 12.0, "refractive_index": 2.35, "principal_refractive_indices": [2.185, 2.244, 2.597], "birefringence": 0.412, "reflectance_below_the_gap": 0.162, "electronic_polarisability_Å3_per_formula_unit": 25.1, "static_permittivity_tensor": [[16.6, 1.1, -3.5], [1.1, 18.8, -1.2], [-3.5, -1.2, 17.2]], "electronic_permittivity_tensor": [[4.88, -0.14, -0.05], [-0.14, 5.9, -0.91], [-0.05, -0.91, 5.77]], "born_charges_e": [{"site": "Mg", "mean": 2.17, "tensor": [[2.3, 0.04, 0.07], [0.02, 2.28, 0.02], [-0.09, 0.06, 1.94]]}, {"site": "V1", "mean": 3.25, "tensor": [[5.3, 0.01, -1.42], [0.09, 1.98, 1.34], [-1.57, 1.34, 2.47]]}, {"site": "V2", "mean": 4.54, "tensor": [[4.15, -0.08, -0.53], [-0.26, 5.05, -0.89], [-0.5, -0.1, 4.42]]}, {"site": "V3", "mean": 2.99, "tensor": [[2.34, 0.1, 0.1], [0.52, 3.54, -0.1], [0.29, -0.21, 3.08]]}, {"site": "V4", "mean": 4.6, "tensor": [[2.96, 0.17, 0.32], [0.43, 5.6, -0.65], [-0.28, -0.95, 5.23]]}, {"site": "V5", "mean": 5.1, "tensor": [[3.78, -0.14, 0.24], [0.31, 6.42, -0.88], [-0.36, -1.38, 5.09]]}, {"site": "O1", "mean": -2.41, "tensor": [[-2.02, 0.01, 0.62], [-0.69, -2.81, -1.01], [1.66, -1.23, -2.4]]}, {"site": "O2", "mean": -2.26, "tensor": [[-2.32, 0.4, 0.64], [-0.65, -2.38, -0.96], [0.84, -0.73, -2.08]]}, {"site": "O3", "mean": -1.45, "tensor": [[-1.25, -0.27, 0.14], [-0.17, -1.93, 0.77], [0.18, 0.42, -1.16]]}, {"site": "O4", "mean": -2.38, "tensor": [[-2.54, 0.29, 0.01], [0.13, -1.53, -0.32], [-0.01, -0.52, -3.07]]}, {"site": "O5", "mean": -2.32, "tensor": [[-2.15, -0.36, 0.57], [-0.34, -3.17, -1.35], [1.29, -0.63, -1.65]]}, {"site": "O6", "mean": -2.66, "tensor": [[-1.55, -0.04, -0.43], [0.68, -3.51, 2.3], [-0.86, 2.08, -2.92]]}, {"site": "O7", "mean": -2.6, "tensor": [[-2.43, -0.17, -0.75], [0.32, -2.44, 1.52], [-0.87, 0.83, -2.92]]}, {"site": "O8", "mean": -2.27, "tensor": [[-2.52, -0.11, 0.88], [-0.06, -2.74, -1.15], [0.85, -0.48, -1.57]]}, {"site": "O9", "mean": -2.21, "tensor": [[-2.49, 0.35, -0.21], [-0.03, -1.64, 0.03], [-0.43, 0, -2.49]]}, {"site": "O10", "mean": -2.08, "tensor": [[-1.55, -0.19, -0.26], [-0.31, -2.73, 1.32], [-0.13, 1.49, -1.97]]}], "infrared_active_frequencies_cm-1": [107, 144, 175, 191, 200, 220, 226, 239, 248, 257, 273, 286, 293, 308, 316, 323, 332, 337, 347, 349, 373, 389, 396, 400, 427, 435, 441, 454, 464, 480, 500, 509, 524, 548, 550, 557, 577, 581, 584, 611, 624, 661, 715, 738, 786], "permittivity_that_each_adds": [0.78, 0.31, 0.22, 0.34, 0.5, 0.82, 0.35, 0.16, 0.39, 0.19, 0.2, 0.11, 0.88, 0.03, 0.22, 0.43, 0.19, 0.08, 0.11, 0.23, 0.13, 0.13, 0.19, 0.42, 0.15, 0.08, 0.52, 0.61, 0.22, 0.42, 0.46, 0.22, 0.14, 1.0, 0.05, 0.08, 0.06, 0.02, 0.08, 0.18, 0.05, 0.06, 0.08, 0.12, 0.01], "other_optical_frequencies_cm-1": [], "highest_polar_longitudinal_frequency_cm-1": 841}, "ground_state": {"method": "r²SCAN+U", "program": "dft", "energy_above_hull_meV_per_atom": 68, "magnetic_order": "ferromagnetic"}, "notes_on_the_results": {"notes": ["Of the 12.0 that the ions add to the mean permittivity, 1.00 comes from the vibration at 548 cm⁻¹ (kinetic energy 81% O and 19% V). The lowest vibration that adds 0.1 or more is at 107 cm⁻¹ (78% O and 18% V), and adds 0.78. The polar vibrations' mean frequency, weighted by what each adds and taken over inverse squares, is 247 cm⁻¹.", "The lowest optical vibration's kinetic energy is 78% O and 18% V, and the highest one's 85% O and 15% V.", "Where the gap without exact exchange is narrow or closed, as it is here, HSE06's electronic permittivity can be far off.", "For comparison, the crystal was relaxed again and calculated wholly in PBEsol, with a U of 2.4 eV on V. Its volume there is 0.6% smaller. Its gap on the k-mesh is then 0.59 eV. That gives a mean electronic permittivity of 9.16 and a static one of 21.1, with the lowest vibration at 116 cm⁻¹. That relaxation, and any run in PBEsol with phonons or Berry phases, count in this record's times, but not in its values."]}, "run_times": {"this_property": ["r²SCAN+U finite-difference Γ-point phonons with their ground state (16 atoms, 245 k-points, spin-polarised): 41 min on 16 vCPUs (AMD EPYC).", "r²SCAN+U single point with Berry-phase polarisation, 97 runs (16 atoms, 245 k-points, spin-polarised): 36 to 83 s each on 16 vCPUs (AMD EPYC), summing to 76 min.", "HSE06 single point (16 atoms, 48 k-points, spin-polarised): 7.2 min on 16 vCPUs (AMD EPYC).", "HSE06 DFPT permittivity and Born charges with their ground state (16 atoms, 48 k-points, further k-points of its own for the field's response, spin-polarised): 7.1 min on 32 vCPUs (AMD EPYC).", "PBEsol+U single point, 4 runs (16 atoms, spin-polarised): from 11 s (32 k-points, light settings) to 18 s (60 k-points) on 4 vCPUs, summing to 62 s.", "PBEsol+U single point, 2 runs (16 atoms, spin-polarised): 28 s (245 k-points) and 32 s (256 k-points) on 16 vCPUs (AMD EPYC).", "PBEsol+U search for the lowest filling of the orbitals, 2 runs (16 atoms, 18 k-points, spin-polarised, light settings): 8 s to 2.2 min each on 4 vCPUs (Intel Xeon).", "PBEsol+U relaxation (16 atoms, 120 k-points, spin-polarised, 7 steps): 2.3 min on 16 vCPUs (AMD EPYC).", "PBEsol+U single point with band energies (16 atoms, 245 k-points, bands at 388 k-points, spin-polarised): 5 s on one H100 GPU.", "PBEsol+U single point with band energies, 2 runs (16 atoms, 245 k-points, spin-polarised): 69 s (bands at 15 k-points) and 2.2 min (bands at 53 k-points) on 4 vCPUs (Intel Xeon 6975P-C).", "PBEsol+U DFPT Γ-point phonons, permittivity and Born charges with their ground state (16 atoms, 245 k-points, further k-points of its own for the field's response, spin-polarised): 9.4 min on 16 vCPUs (AMD EPYC).", "Together these used 41 vCPU-hours and 5 s of an H100."]}}